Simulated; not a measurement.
{"formula": "CaLu2O4", "space_group": "Cmcm", "property": "Bader charges", "method": {"name": "r²SCAN, with Bader's analysis of the density", "program": "our DFT code", "known_error": "In our tests on over 100 crystals, our DFT code's and VASP's mean charges of an element differed by 0.01 e in the median, and by about 0.3 e at most, in perchlorates, where our DFT code's match a calculation with all the electrons."}, "notes": ["A Bader charge is not an oxidation state: in a salt it's usually smaller, and in an alloy it also counts how the atoms share the space.", "Our own script averages the atoms' charges, and gives any maximum of the density on a bond between two like atoms of a non-metal or metalloid to those atoms.", "The remaining notes are on the crystal's structure and ground state.", "The gap in r²SCAN is typically 20 to 30% too narrow, by our tests."], "values": {"mean_charges_e": {"Ca": 1.58, "Lu": 2.14, "O": -1.46}, "mean_basin_volumes_Å3": {"Ca": 11.8, "Lu": 11.8, "O": 14.5}}, "structure": {"cell": {"a": 3.231, "b": 10.742, "c": 10.746}, "sites": [["Ca", "4c", 0, 0.1129, 0.25], ["Lu", "8f", 0, 0.3675, 0.074], ["O", "4a", 0, 0, 0], ["O", "4c", 0, 0.4622, 0.25], ["O", "8f", 0, 0.267, 0.6127]], "relaxed_in": "r²SCAN", "starting_structure": "a guess, made by putting other elements into a known structure and scaling its cell"}, "ground_state": {"method": "r²SCAN", "program": "our DFT code", "energy_above_hull_meV_per_atom": 44, "magnetic_order": "none"}, "notes_on_the_results": {"notes": ["The remaining notes are on the crystal's structure and ground state.", "Another structure of this formula, a measured one (COD 2002246) in space group Pnma, lies 12 meV per atom below the crystal."]}, "run_times": {"this_property": ["Our DFT code, r²SCAN single point with Bader charges (14 atoms, 192 k-points): 26 s on 4 vCPUs (AMD EPYC)."]}}